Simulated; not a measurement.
{"formula": "RbZn2InCl6", "space_group": "C2/c", "property": "orbital make-up of the electronic states", "method": {"name": "r²SCAN+rVV10, with Löwdin's projections of the states", "program": "our DFT code", "known_error": "In our tests on 61 crystals, our DFT code and VASP agreed within 0.05 eV on a centre and 1 point on a share nine times in ten, but another choice of orbitals often changes a share by 10 to 60% of itself, and typically moves a centre by 0.1 eV, or by 0.3 for an early metal's d and 0.7 for a metal's p."}, "notes": ["Our DFT code projects the states on free atoms' orbitals, made orthogonal by Löwdin's method, and our own script averages over energy, so counts and shares are approximate.", "A shell's centre is the mean energy of the middle 80% of its filled states, over all its element's atoms, and its marks are the means around their 10% and 90% points. Its count includes its share of the bonds, so a formally empty shell has one too.", "In our tests against measurement (in arXiv:1505.05245 and arXiv:2007.11150), r²SCAN put the d states of Zn and Cd 1.6 to 3.2 eV too high.", "Energies are from the valence-band top, and states are counted down to −17 eV. A shell may have gaps between its marks, so its centre is a mean and needn't be a level. Weight in a distant band can pull a mark far out, and the centre too.", "The shares of the highest filled and the lowest empty state are means over any states that are degenerate with them. Those within 0.3 eV can differ, since a flatter band nearby can outweigh that state.", "These states are calculated without spin–orbit coupling, which would split In 5p and Rb 4p.", "The remaining notes are on the crystal's structure and ground state.", "The gap of a halide in r²SCAN+rVV10 is typically 25 to 35% too narrow, by our tests."], "caution": "Some of these results are doubtful; see the notes after them.", "values": {"filled_shells": {"Rb 4p": {"electrons_per_atom": 6.0, "centre_eV": -9.57, "lower_mark_eV": -9.6, "upper_mark_eV": -9.5}, "Zn 3d": {"electrons_per_atom": 10.0, "centre_eV": -5.96, "lower_mark_eV": -6.2, "upper_mark_eV": -4.6}, "In 5s": {"electrons_per_atom": 1.9, "centre_eV": -1.77, "lower_mark_eV": -4.2, "upper_mark_eV": 0.0}, "In 5p": {"electrons_per_atom": 0.9, "centre_eV": null, "lower_mark_eV": null, "upper_mark_eV": -0.4}, "Cl 3p": {"electrons_per_atom": 5.6, "centre_eV": -2.43, "lower_mark_eV": -4.7, "upper_mark_eV": -1.4}}, "shares_within_0.3_eV_of_the_valence_band_top_percent": {"In 5s": 49, "Cl 3p": 42, "In 5p": 6, "Zn 3d": 1, "the rest": 2}, "shares_within_0.3_eV_of_the_conduction_band_bottom_percent": {"In 5p": 48, "Cl 3p": 11, "In 5s": 1, "the rest": 40}, "shares_of_the_highest_filled_state_percent": {"Cl 3p": 47, "In 5s": 45, "In 5p": 5, "Zn 3d": 1, "the rest": 2}, "shares_of_the_lowest_empty_state_percent": {"In 5p": 36, "Cl 3p": 14, "In 5s": 2, "the rest": 48}}, "structure": {"cell": {"a": 7.306, "b": 17.742, "c": 8.752, "beta": 81.09}, "sites": [["Rb", "4e", 0, 0.0872, 0.25], ["Zn", "8f", 0.1519, 0.3282, 0.4642], ["In", "4e", 0, 0.4885, 0.25], ["Cl", "8f", 0.138, 0.3643, 0.0513], ["Cl", "8f", 0.1794, 0.065, 0.5726], ["Cl", "8f", 0.2338, 0.273, 0.6858]], "relaxed_in": "r²SCAN+rVV10", "starting_structure": "a calculated one from the Alexandria database"}, "ground_state": {"method": "r²SCAN+rVV10", "program": "our DFT code", "energy_above_hull_meV_per_atom": 33, "magnetic_order": "none"}, "notes_on_the_results": {"notes": ["Part of In 5p lies far down, among the s bands, which pull its lower mark down to −14.8 eV, and can pull its centre too, which comes out at −4.50 eV, so neither is given as a value.", "The highest energy at which Rb 4p holds most of the states is −9.51 eV, and the next band begins 3.25 eV above that.", "The rest of the states lies in shells that aren't named, such as most elements' outer s, or in no orbital, as between the atoms. At the conduction-band bottom it is so large that the named shells are a poor description. Most metals' empty p shells aren't projected on, so their neighbours' counts and shares take in part of that weight.", "The remaining notes are on the crystal's structure and ground state.", "The crystal's relaxation moved far from the starting structure."]}, "run_times": {"this_property": ["Our DFT code, r²SCAN+rVV10 single point with density of states (20 atoms, 48 k-points, 567-point k-mesh for the density of states): 2.6 min on 16 vCPUs (Intel Xeon)."]}}